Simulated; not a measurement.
{"formula": "Ti3PdC", "space_group": "Imma", "property": "Bader charges", "method": {"name": "r²SCAN, with Bader's analysis of the density", "program": "our DFT code", "known_error": "In our tests on over 100 crystals, our DFT code's and VASP's mean charges of an element differed by 0.01 e in the median, and by about 0.3 e at most, in perchlorates, where our DFT code's match a calculation with all the electrons."}, "notes": ["A Bader charge is not an oxidation state: in a salt it's usually smaller, and in an alloy it also counts how the atoms share the space.", "Our own script averages the atoms' charges, and gives any maximum of the density on a bond between two like atoms of a non-metal or metalloid to those atoms.", "Electrons between the atoms, as in an electride, count as an atom's unless the density has a maximum there."], "structure": {"cell": {"a": 5.925, "b": 8.234, "c": 5.827}, "sites": [["Ti", "4e", 0, 0.25, 0.0814], ["Ti", "8g", 0.25, 0.5427, 0.25], ["Pd", "4e", 0, 0.25, 0.5079], ["C", "4a", 0, 0, 0]], "relaxed_in": "r²SCAN", "starting_structure": "a calculated one from the Open Quantum Materials Database"}, "values": {"mean_charges_e": {"Ti": 1.47, "Pd": -2.17, "C": -2.24}, "mean_basin_volumes_Å3": {"Ti": 10.3, "Pd": 26.6, "C": 13.7}}, "ground_state": {"method": "r²SCAN", "program": "our DFT code", "energy_above_hull_meV_per_atom": 0, "magnetic_order": "none"}, "run_times": {"this_property": ["Our DFT code, r²SCAN single point with Bader charges (10 atoms, 576 k-points): 35 s on 4 vCPUs (Intel Xeon)."]}}